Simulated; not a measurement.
{"material": "amorphous SiO₂/largely crystalline HfO₂ with an oxide layer of 75% In and 25% Ho", "family": "dipole layers between amorphous silica and largely crystalline hafnia", "design": {"dopant": "Ho", "codopant": "In", "share": 75}, "added_cations_1e14_per_cm2": {"Ho": 1.81, "In": 5.44}, "method": "Learned potentials made this structure. NEP89 quenched the two films, and PET-MAD relaxed them, and then, with every mass set to 25 u, melted the middle of the stack at 5000 K, held it at 3200 K for 4.5 ps, cooled it to 1400 K in 9 ps and then to 100 K, and relaxed it. r²SCAN in our DFT code at 500 eV (PAW, Γ point, dipole correction) then relaxed it for up to 12 steps, towards 0.12 eV/Å. Atoms tagged 0 stayed where the potentials put them, and those tagged 2 moved as one body. The undoped stacks' and crystalline oxides' values were calculated beforehand in our DFT code, with the same PAW files. A threshold shift is the vacuum step of a blank, which is the same stack with a layer of HfO₂, less this stack's. The learned potential is poor for open 4f shells, so it melted Y in place of Ho, and only the DFT relaxation tells the two apart. There Ho is trivalent, with its 4f electrons held in the core, so their levels are left out of the gap.", "check_against_measurements": "This method missed its check: for six elements, differences between mean shifts were 0.32 V off, where 0.25 was allowed and predicting no change gives 0.44. That supports a large change's direction, and not its size. The other quantities are unchecked. No measured shift was compared for Ho. No measured shift was compared for In.", "limits": "There is no silicon channel, gate metal or fixed charge, and the layer was put at the interface by hand. The potentials have no explicit long-range electrostatics. PET-MAD's energies favour large dipoles more than r²SCAN's do, so it probably exaggerates differences between layers. The slab's free faces can set its gap. The melt's height is fixed by an assumed volume for each oxide, which the added thickness mostly repeats.", "note": "This is one small glass. Its step scatters from glass to glass by 0.6 to 1.2 V, depending on the layer, so only the mean of many is a prediction. A state's shares are as our DFT code divides it among the atoms, and another division would give other shares.", "caution": "Some of these results are doubtful; see the notes after them.", "zero_of_the_shifts": "The blank only adds HfO₂ to HfO₂, which should shift nothing, yet its vacuum step lies 0.26 ± 0.05 V from that of the stack with no layer, for an unknown cause. So the zero of these shifts is unsure by about that much, and those from the blank were mostly more negative than the measured ones. This layer's mean shift is negative from the blank and positive from the stack with no layer, so the calculation doesn't show which way it moves a threshold.", "threshold_shift_of_all_cells_V": {"mean": -0.193, "standard_error": 0.067, "cells": 126, "mean_from_the_stack_with_no_layer": 0.059}, "r2SCAN": {"vacuum_step_hafnia_less_silica_eV": -2.024, "slab_gap_eV": 2.991, "highest_filled_state_shares": {"O": 0.96, "Si": 0.03, "Hf": 0.0, "In": 0.01, "Ho": 0.0}, "lowest_empty_state_shares": {"O": 0.54, "Si": 0.02, "Hf": 0.06, "In": 0.36, "Ho": 0.02}, "threshold_shift_V": 0.432, "largest_force_left_eV_per_angstrom": 0.112, "dopants": {"Ho": {"effective_coordination_number": 4.26, "oxygen_bond_angstrom": 2.232, "share_of_its_oxygens_on_Si": 0.6, "share_of_its_oxygens_on_Hf": 0.3}, "In": {"effective_coordination_number": 4.55, "oxygen_bond_angstrom": 2.122, "share_of_its_oxygens_on_Si": 0.38, "share_of_its_oxygens_on_Hf": 0.67}}, "Si_O_Si_bridges": 41, "oxygens_on_one_Si": 14, "O_O_bonds": 0}, "structure_from_the_learned_potentials": {"cell_angstrom": [10.5, 10.5, 29.0], "elements": "O O O Si O O Si O O Si Si Si O O Si Si O Si O Si O Si Si Si O O Si O Si O O O Si Si O O Si O O Si O O Si O O O O O O O O O O Si O Si Si O O Si O O O O O O O O Si O O O O O O O Hf Hf Hf Hf Hf Hf O Hf O Hf O O O O Hf O Hf O O O Hf O O Hf O O O O O O Hf Hf O O O O Hf Hf O O O O O O O O O O Hf O O O O O Hf Hf Hf Hf O Hf O Hf O O O O O Hf O In In In O O Ho O In O Ho O O O O In In O O O", "tags": "10010000100000111011110111110010001010000100001011110011000110000111010121122221211111121222112222112211111121212121211121222121221122221212122111111111111111111111", "positions_angstrom": [[2.126, 8.885, 12.397], [1.394, 6.51, 7.359], [8.62, 4.161, 5.102], [9.022, 6.592, 10.106], [8.257, 10.079, 8.641], [5.277, 7.773, 5.574], [3.845, 8.242, 6.141], [9.301, 0.424, 6.54], [5.561, 8.71, 9.588], [4.896, 7.31, 8.852], [1.675, 0.043, 8.727], [8.517, 4.153, 8.23], [9.757, 8.275, 7.273], [2.667, 0.768, 7.69], [7.16, 9.2, 9.718], [5.325, 2.726, 10.98], [4.709, 4.082, 11.562], [6.628, 7.547, 6.427], [4.529, 6.168, 9.894], [2.711, 10.298, 11.728], [4.0, 6.485, 12.462], [6.399, 5.968, 15.032], [4.367, 3.67, 6.144], [5.88, 0.119, 12.149], [8.027, 7.851, 9.928], [7.586, 6.1, 13.932], [7.932, 5.505, 12.45], [9.469, 0.515, 13.314], [2.022, 5.938, 5.977], [6.277, 7.185, 7.994], [1.372, 9.875, 18.235], [3.202, 4.806, 6.01], [3.911, 0.792, 6.68], [8.727, 9.536, 7.191], [6.371, 2.844, 9.666], [3.847, 7.892, 7.745], [1.96, 1.808, 15.951], [3.892, 2.138, 5.722], [4.679, 3.568, 7.734], [0.535, 7.675, 8.08], [0.061, 2.708, 6.27], [8.474, 3.991, 12.542], [7.195, 4.681, 5.772], [7.486, 8.92, 6.36], [1.434, 8.998, 8.324], [0.747, 5.16, 5.26], [1.006, 2.955, 15.248], [3.81, 9.864, 5.899], [10.454, 7.009, 9.455], [6.975, 10.161, 11.028], [4.193, 2.039, 9.981], [1.858, 0.953, 12.527], [7.202, 4.192, 7.31], [10.064, 4.243, 5.921], [9.117, 6.377, 11.716], [0.921, 4.65, 15.389], [5.148, 2.332, 8.662], [7.341, 6.294, 5.711], [0.371, 0.977, 8.526], [4.941, 5.693, 11.452], [2.31, 10.449, 10.18], [2.702, 7.331, 5.387], [9.688, 4.899, 7.373], [8.979, 2.593, 8.346], [5.714, 4.137, 5.294], [6.554, 5.828, 11.613], [10.22, 7.126, 20.029], [8.475, 5.139, 9.531], [9.943, 1.676, 7.395], [8.738, 2.366, 14.93], [5.21, 1.019, 7.676], [4.325, 10.217, 11.926], [10.0, 0.918, 23.898], [8.398, 7.051, 18.245], [10.179, 1.923, 19.697], [1.25, 3.311, 21.882], [3.003, 4.728, 22.364], [1.25, 2.065, 23.47], [8.256, 7.31, 23.473], [8.308, 3.506, 16.45], [6.502, 4.729, 22.363], [8.375, 3.0, 19.809], [3.133, 8.487, 15.479], [8.13, 8.444, 19.728], [5.911, 7.358, 15.649], [9.842, 0.337, 18.3], [6.479, 9.644, 20.359], [8.262, 8.559, 21.891], [2.313, 5.369, 15.91], [1.252, 5.838, 22.083], [10.003, 9.974, 22.376], [1.254, 8.56, 21.89], [1.294, 3.243, 19.802], [0.936, 7.338, 17.717], [10.006, 8.606, 23.853], [3.002, 8.608, 23.846], [8.252, 2.063, 23.468], [3.0, 3.361, 23.838], [6.471, 2.601, 16.614], [1.179, 8.896, 16.286], [10.001, 3.359, 23.844], [4.751, 0.59, 22.079], [10.006, 9.661, 20.064], [6.222, 7.328, 19.488], [6.626, 1.995, 19.703], [1.221, 4.62, 18.372], [4.778, 8.625, 19.792], [3.069, 0.643, 18.667], [4.754, 5.842, 22.075], [8.538, 1.888, 17.783], [6.499, 3.36, 23.834], [2.964, 9.757, 20.257], [3.0, 9.976, 22.372], [6.415, 0.951, 17.906], [3.007, 6.166, 23.892], [4.682, 4.741, 17.963], [8.254, 0.586, 22.084], [10.02, 4.456, 20.263], [3.492, 2.1, 15.612], [3.078, 4.485, 20.224], [3.001, 0.92, 23.894], [0.571, 8.164, 14.584], [1.249, 0.588, 22.085], [4.749, 3.316, 21.88], [6.501, 9.977, 22.372], [6.45, 4.494, 20.176], [6.503, 6.166, 23.891], [3.132, 7.399, 19.265], [8.257, 3.311, 21.882], [8.254, 5.839, 22.08], [10.014, 5.827, 18.512], [4.75, 3.328, 19.757], [4.75, 2.066, 23.464], [4.755, 7.312, 23.47], [10.002, 6.164, 23.896], [10.003, 4.726, 22.368], [7.126, 5.192, 16.307], [1.253, 7.311, 23.474], [1.68, 1.845, 17.593], [6.504, 8.608, 23.844], [8.02, 10.012, 18.476], [4.753, 8.564, 21.888], [6.499, 0.919, 23.892], [1.266, 8.366, 19.701], [10.058, 4.838, 16.304], [5.128, 9.169, 15.216], [8.179, 0.257, 14.909], [6.649, 5.734, 18.314], [1.607, 0.313, 15.431], [2.902, 1.973, 20.085], [2.36, 6.946, 13.731], [6.58, 10.364, 16.165], [2.83, 5.839, 17.942], [9.842, 10.003, 16.43], [10.03, 2.795, 13.259], [4.749, 9.966, 18.241], [5.186, 4.969, 14.635], [4.566, 1.987, 18.197], [0.805, 5.048, 13.831], [4.737, 3.606, 16.062], [0.696, 9.988, 13.51], [8.417, 4.399, 18.368], [5.893, 1.765, 12.147], [6.323, 10.048, 13.615]]}, "structure_after_r2SCAN": {"cell_angstrom": [10.5, 10.5, 29.0], "elements": "O O O Si O O Si O O Si Si Si O O Si Si O Si O Si O Si Si Si O O Si O Si O O O Si Si O O Si O O Si O O Si O O O O O O O O O O Si O Si Si O O Si O O O O O O O O Si O O O O O O O Hf Hf Hf Hf Hf Hf O Hf O Hf O O O O Hf O Hf O O O Hf O O Hf O O O O O O Hf Hf O O O O Hf Hf O O O O O O O O O O Hf O O O O O Hf Hf Hf Hf O Hf O Hf O O O O O Hf O In In In O O Ho O In O Ho O O O O In In O O O", "tags": "10010000100000111011110111110010001010000100001011110011000110000111010121122221211111121222112222112211111121212121211121222121221122221212122111111111111111111111", "positions_angstrom": [[2.202, 8.992, 12.388], [1.394, 6.51, 7.359], [8.62, 4.161, 5.102], [9.021, 6.596, 10.085], [8.257, 10.079, 8.641], [5.277, 7.773, 5.574], [3.845, 8.242, 6.141], [9.301, 0.424, 6.54], [5.572, 8.717, 9.589], [4.896, 7.31, 8.852], [1.675, 0.043, 8.727], [8.517, 4.153, 8.23], [9.757, 8.275, 7.273], [2.667, 0.768, 7.69], [7.17, 9.202, 9.714], [5.359, 2.748, 10.968], [4.774, 4.109, 11.566], [6.628, 7.547, 6.427], [4.549, 6.17, 9.898], [2.835, 10.365, 11.688], [4.002, 6.516, 12.45], [6.512, 6.315, 15.089], [4.367, 3.67, 6.144], [5.974, 0.154, 12.156], [8.028, 7.846, 9.893], [7.581, 6.572, 13.898], [7.925, 5.725, 12.536], [9.589, 0.793, 13.3], [2.022, 5.938, 5.977], [6.277, 7.185, 7.994], [1.604, 10.264, 18.193], [3.202, 4.806, 6.01], [3.911, 0.792, 6.68], [8.727, 9.536, 7.191], [6.389, 2.838, 9.644], [3.847, 7.892, 7.745], [2.148, 2.117, 15.852], [3.892, 2.138, 5.722], [4.679, 3.568, 7.734], [0.535, 7.675, 8.08], [0.061, 2.708, 6.27], [8.447, 4.231, 12.865], [7.195, 4.681, 5.772], [7.486, 8.92, 6.36], [1.434, 8.998, 8.324], [0.747, 5.16, 5.26], [1.261, 3.286, 15.098], [3.81, 9.864, 5.899], [10.463, 7.001, 9.453], [7.051, 10.146, 11.043], [4.198, 2.075, 9.992], [2.075, 1.071, 12.484], [7.202, 4.192, 7.31], [10.064, 4.243, 5.921], [9.133, 6.436, 11.696], [1.1, 4.964, 15.297], [5.148, 2.332, 8.662], [7.341, 6.294, 5.711], [0.371, 0.977, 8.526], [4.96, 5.725, 11.459], [2.334, 10.46, 10.165], [2.702, 7.331, 5.387], [9.688, 4.899, 7.373], [8.979, 2.593, 8.346], [5.714, 4.137, 5.294], [6.564, 5.905, 11.648], [10.439, 7.572, 20.01], [8.472, 5.138, 9.531], [9.943, 1.676, 7.395], [9.056, 2.577, 15.063], [5.21, 1.019, 7.676], [4.437, 10.229, 11.87], [10.237, 1.376, 23.86], [8.629, 7.485, 18.214], [10.439, 2.376, 19.69], [1.488, 3.769, 21.844], [3.24, 5.186, 22.326], [1.488, 2.523, 23.432], [8.493, 7.768, 23.436], [8.531, 3.855, 16.449], [6.74, 5.187, 22.325], [8.616, 3.431, 19.771], [3.309, 8.78, 15.554], [8.365, 8.884, 19.687], [6.028, 7.646, 15.862], [10.122, 0.785, 18.285], [6.696, 10.115, 20.302], [8.499, 9.017, 21.853], [2.452, 5.753, 15.806], [1.489, 6.296, 22.045], [10.24, 10.432, 22.338], [1.491, 9.018, 21.852], [1.532, 3.713, 19.782], [1.158, 7.726, 17.708], [10.244, 9.064, 23.815], [3.239, 9.066, 23.808], [8.489, 2.521, 23.43], [3.237, 3.819, 23.801], [6.708, 2.932, 16.595], [1.396, 9.252, 16.25], [10.238, 3.817, 23.806], [4.988, 1.048, 22.042], [10.266, 10.108, 20.033], [6.463, 7.785, 19.442], [6.841, 2.461, 19.674], [1.475, 5.075, 18.338], [5.002, 9.062, 19.754], [3.276, 1.084, 18.594], [4.991, 6.3, 22.037], [8.78, 2.318, 17.831], [6.737, 3.818, 23.796], [3.201, 10.207, 20.212], [3.237, 10.434, 22.335], [6.643, 1.324, 17.924], [3.244, 6.624, 23.854], [4.872, 5.159, 17.935], [8.491, 1.044, 22.046], [10.251, 4.911, 20.227], [3.711, 2.354, 15.621], [3.305, 4.921, 20.221], [3.239, 1.378, 23.857], [0.7, 8.469, 14.618], [1.487, 1.046, 22.047], [4.986, 3.774, 21.842], [6.738, 10.435, 22.334], [6.658, 4.969, 20.132], [6.741, 6.624, 23.853], [3.374, 7.837, 19.195], [8.495, 3.769, 21.844], [8.492, 6.297, 22.042], [10.24, 6.257, 18.506], [4.982, 3.794, 19.715], [4.987, 2.524, 23.426], [4.992, 7.77, 23.432], [10.24, 6.622, 23.858], [10.24, 5.184, 22.33], [7.366, 5.538, 16.273], [1.491, 7.769, 23.437], [1.818, 2.19, 17.488], [6.742, 9.066, 23.806], [8.286, 10.455, 18.464], [4.99, 9.022, 21.85], [6.736, 1.377, 23.855], [1.507, 8.791, 19.675], [10.274, 5.111, 16.245], [5.296, 9.471, 15.318], [8.428, 0.501, 14.993], [6.856, 6.193, 18.236], [1.776, 0.634, 15.335], [3.102, 2.408, 20.007], [2.441, 7.155, 13.711], [6.79, 10.698, 16.198], [3.049, 6.322, 17.786], [10.042, 10.39, 16.436], [10.098, 3.029, 13.291], [4.952, 10.391, 18.18], [5.321, 5.291, 14.72], [4.789, 2.426, 18.162], [0.941, 5.409, 13.761], [4.931, 3.877, 16.12], [0.801, 10.22, 13.442], [8.638, 4.829, 18.34], [5.966, 1.797, 12.118], [6.412, 10.157, 13.646]]}, "notes_on_the_results": {"known_limit": "Where our DFT code holds a lanthanide's 4f shell in the core, it uses pslibrary's PAW files with an added f projector. That projector was set by agreement with VASP, so a repeat in VASP isn't wholly independent. "}, "run_times": ["melt and quench of 2 cells with the learned potential PET-MAD, 64 runs (164 atoms): 1,989 to 6,169 s each on 4 vCPUs (AMD EPYC, Intel Xeon).", "r²SCAN relaxation in our DFT code, 128 runs (164 atoms): 141 to 1,187 s each on 16 vCPUs (AMD EPYC, Intel Xeon).", "HSE06 single point in our DFT code, 4 runs (164 atoms): 423 to 1,317 s each on 16 vCPUs (AMD EPYC, Intel Xeon)."]}